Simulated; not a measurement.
{"formula": "Sr2CoAuN", "space_group": "P4/mmm", "property": "optical response and colour of a metal", "method": {"name": "r²SCAN", "program": "dft", "known_error": "In our tests on 21 metals, its reflectance near 633 nm missed the measured one by 4 percentage points in the median, but by 19 to 28 in copper, TiN and AuAl₂, and in an earlier test by 38 in VN."}, "notes": ["The spectrum is that of independent particles, without local fields or spin–orbit coupling. The free electrons' damping isn't calculated, but taken as 0.1 eV. The transitions between bands are smeared by 0.1 eV, and their lifetimes, which would smooth peaks and dips, are left out.", "A reflectance is a flat surface's at normal incidence, and the colour is that of its mirror reflection in daylight. They and ε are means over polarisations. The film is free-standing and has that mean ε, and the sunlight is AM1.5G. The sphere is far smaller than the wavelength, and a value for a range is a mean over photon energy. The dip is the lowest clear local minimum from 390 to 750 nm, and its place is only rough.", "r²SCAN puts the filled d bands of Au too high, so any transitions from them begin too low, in a true metal by some tenths of an eV. These are the figures of the magnetic order that is given, and can change much with that order. The plasma energy and colour can be far off if the moments are false.", "The lowest plasmon is taken as the first energy at which ε₁ rises through zero with an ε₂ under 2, or under 5 if that zero is sharp. The strongest peak of energy loss can lie far higher. Over 8 eV ε₁ often grazes zero, so the plasmon can be many eV wide, and another zero could have counted. Its energy hasn't been tested against measurement.", "The remaining notes are on the crystal's structure and ground state.", "r²SCAN can give a metal moments that are too large, or that the real one lacks, and can choose the wrong order."], "structure": {"cell": {"a": 5.404, "c": 3.571}, "sites": [["Sr", "2e", 0, 0.5, 0.5], ["Co", "1a", 0, 0, 0], ["Au", "1c", 0.5, 0.5, 0], ["N", "1b", 0, 0, 0.5]], "relaxed_in": "r²SCAN", "starting_structure": "a calculated one from the Open Quantum Materials Database"}, "values": {"unscreened_plasma_energy_of_free_electrons_eV": 3.62, "polarisation_of_plasmon_and_onset": "none, as they are those of the mean ε", "lowest_plasmon_eV": 11.46, "interband_onset_eV": null, "reflectance_percent": {"450 nm": 38, "550 nm": 38, "633 nm": 33, "650 nm": 33}, "permittivity_at_633_nm": {"ε1": 1.7, "ε2": 8.2}, "dip_in_reflectance": {"wavelength_nm": 640, "reflectance_percent": 33}, "interband_ε2": {"0.5 eV": 23, "0.75 eV": 15, "1 eV": 20, "1.25 eV": 13, "1.5 eV": 8.4, "2 eV": 8.2, "3 eV": 7.7, "5 eV": 4.9}, "colour_CIELAB": {"L*": 67, "a*": -5, "b*": -2, "C*": 5}, "sunlight_absorbed_by_an_opaque_piece_percent": 54, "daylight_through_a_10_nm_film_percent": 44, "width_of_hyperbolic_range_eV": 0.0, "absorption_of_a_small_sphere_in_water_um2_per_um3": {"400 to 700 nm": 23, "700 to 1350 nm": 12}, "mean_interband_ε2_from_800_to_2500_nm": 16}, "ground_state": {"method": "r²SCAN", "program": "dft", "energy_above_hull_meV_per_atom": 35, "magnetic_order": "antiferromagnetic"}, "notes_on_the_results": {"notes": ["The mean ε₁ first rises through zero at 1.56 eV, but with an ε₂ of 9.0 that is too damped to count as a plasmon. The lowest zero that is sharp, or has little loss, is the plasmon at 11.46 eV. By axis, the lowest plasmons are: none under 8 eV (a zero at 1.59 eV is too damped) across c and 6.33 eV (a zero at 1.55 eV is too damped) along c.", "Up to 8 eV, the mean ε₂ of the transitions between bands has local peaks of 26 at 0.6 eV and 5.0 at 5.0 eV. It is already over 1 at 0.3 eV, the lowest energy that is looked at, so no onset is given. A clear window, in which it stays under 1 just above the plasmon, is looked for only where the plasmon lies under 5 eV.", "At 633 nm, by axis, ε is 2.7 + 5.2i across c and −0.29 + 14i along c. Depending on the polarisation, it reflects 25% across c and 49% along c, a contrast of 24 points.", "Between 0.5 and 5 eV, a small sphere of it in water absorbs with its most prominent peak at 4.28 eV, where its cross-section for each volume is 59 μm² per μm³ and ε is −0.57 + 4.1i for the polarisation that absorbs most. The sphere's plasmon needs ε₁ near −3.5 and a small ε₂.", "From 1.81 eV to 2.77 eV, ε₁ is negative for one polarisation and positive for another, and that is the widest of several such stretches. But to count as hyperbolic it has to be larger in size than ε₂ in both, and no such range is 0.05 eV wide. Within that stretch it comes nearest at 2.48 eV, where ε is 3.1 + 8.9i across c and −3.0 + 10i along c."]}, "run_times": {"this_property": ["r²SCAN single point with independent-particle optics (10 atoms, 512 k-points, 153 bands, k·p interpolation between the k-points, spin-polarised): 86 s on 16 vCPUs (AMD EPYC)."]}}